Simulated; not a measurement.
{"formula": "CaNiSi2O6", "space_group": "C2/c", "property": "dielectric response", "method": {"name": "r²SCAN+U (U = 2.4 eV on Ni) finite displacements for the vibrations and the Born charges, by forces and Berry phases, and HSE06 perturbation theory for the electronic permittivity, at 0 K, in its magnetic order", "program": "dft", "known_error": "In our tests of this method on magnetic insulators in which HSE06 gave a value, most of them with a U, the electronic permittivity was typically 5% from the measured one (12 crystals, whose mean errors reached 10%), and the static one typically 7% (15, many measured at room temperature, whose mean errors reached 21%)."}, "notes": ["Perturbation theory here doesn't take r²SCAN with spin, so the electronic permittivity is HSE06's, on the same structure.", "The indices and the reflectance, at normal incidence, hold well below the gap and above the vibrations, and the polarisability is by Clausius and Mossotti's relation. A single permittivity is a mean over directions, and the single index and the reflectance follow from the mean electronic permittivity. The principal indices are listed lowest first, and the birefringence is their spread.", "Tensors have x along a and y in the plane of a and b, and a Born tensor is that of the atom at its site's listed position, with a row for each direction of the field. An element's sites are numbered in the structure's order.", "The listed frequencies are harmonic, at Γ and transverse, with each degenerate set given once. Stability away from Γ wasn't calculated.", "The remaining notes are on the crystal's structure and ground state.", "In our tests on oxides of divalent Mn or Ni, the gap in r²SCAN with a U was mostly too narrow, by up to 1.8 eV.", "r²SCAN+U can choose the wrong magnetic order, or give one to a crystal that really has none."], "structure": {"cell": {"a": 9.762, "b": 8.891, "c": 5.24, "beta": 105.93}, "sites": [["Ca", "4e", 0, 0.2023, 0.25], ["Ni", "4e", 0, 0.5908, 0.25], ["Si", "8f", 0.2128, 0.0931, 0.7718], ["O", "8f", 0.1161, 0.413, 0.1431], ["O", "8f", 0.1395, 0.2511, 0.6799], ["O", "8f", 0.1485, 0.0186, 0.0064]], "relaxed_in": "r²SCAN+U (U = 2.4 eV on Ni)", "starting_structure": "a measured one from the Crystallography Open Database"}, "values": {"static_permittivity": 8.22, "electronic_permittivity": 3.03, "ionic_permittivity": 5.19, "refractive_index": 1.74, "principal_refractive_indices": [1.722, 1.739, 1.76], "birefringence": 0.037, "reflectance_below_the_gap": 0.073, "electronic_polarisability_Å3_per_formula_unit": 10.5, "static_permittivity_tensor": [[9.53, 0, -0.6], [0, 7.45, 0], [-0.6, 0, 7.67]], "electronic_permittivity_tensor": [[3.01, 0, 0.06], [0, 3.02, 0], [0.06, 0, 3.06]], "born_charges_e": [{"site": "Ca", "mean": 2.46, "tensor": [[2.34, 0, 0.13], [0, 2.46, 0], [0.11, 0, 2.59]]}, {"site": "Ni", "mean": 2.1, "tensor": [[2.11, 0, 0.07], [0, 2.18, 0], [0.03, 0, 2.02]]}, {"site": "Si", "mean": 3.29, "tensor": [[3.25, -0.29, 0.06], [-0.03, 3.2, -0.17], [0.11, -0.08, 3.42]]}, {"site": "O1", "mean": -1.83, "tensor": [[-2.19, 0.17, -0.23], [0.11, -1.59, -0.03], [-0.26, -0.02, -1.69]]}, {"site": "O2", "mean": -1.83, "tensor": [[-1.69, 0.55, -0.19], [0.49, -2.09, 0.16], [-0.15, 0.05, -1.72]]}, {"site": "O3", "mean": -1.92, "tensor": [[-1.6, -0.21, 0.26], [-0.17, -1.83, 0.57], [0.23, 0.64, -2.33]]}], "infrared_active_frequencies_cm-1": [125, 163, 189, 220, 237, 257, 276, 286, 306, 313, 356, 367, 411, 416, 444, 460, 495, 497, 514, 625, 681, 873, 903, 951, 970, 1036, 1047], "permittivity_that_each_adds": [1.07, 0.07, 0.17, 0.52, 0.02, 0.33, 0.24, 0.09, 0.48, 0.01, 0.17, 0.03, 0.0, 0.06, 0.74, 0.22, 0.04, 0.17, 0.0, 0.07, 0.01, 0.22, 0.05, 0.16, 0.07, 0.1, 0.09], "other_optical_frequencies_cm-1": [112, 136, 161, 173, 175, 197, 199, 240, 243, 282, 299, 319, 330, 353, 354, 384, 388, 438, 501, 508, 521, 547, 664, 714, 875, 899, 980, 1010, 1023, 1028], "highest_polar_longitudinal_frequency_cm-1": 1128}, "measured": ["Measured: refractive index 1.7742 (clinopyroxene, at 589 nm, greatest principal value).", "Measured: refractive index 1.7513 (clinopyroxene, at 589 nm, middle principal value).", "Measured: static permittivity 9.05 (ceramic, at 1 MHz, 94.8% dense, not porosity corrected).", "Measured: static permittivity 8.3 (monoclinic C2/c, ceramic, at 8-12 GHz, corrected for porosity)."], "ground_state": {"method": "r²SCAN+U", "program": "dft", "energy_above_hull_meV_per_atom": 0, "magnetic_order": "antiferromagnetic"}, "notes_on_the_results": {"notes": ["Of the 5.19 that the ions add to the mean permittivity, 1.07 comes from the vibration at 125 cm⁻¹ (kinetic energy 54% Ca, 28% O and 15% Ni), 0.74 from that at 444 cm⁻¹ (69% O and 28% Si) and 0.52 from that at 220 cm⁻¹ (73% Ca and 16% O). The polar vibrations' mean frequency, weighted by what each adds and taken over inverse squares, is 217 cm⁻¹.", "The lowest optical vibration's kinetic energy is 72% Ca, 13% O and 12% Si, and the highest one's 58% O and 42% Si.", "The structure's symmetry forbids piezoelectricity.", "For comparison, the crystal was relaxed again and calculated wholly in PBEsol, with a U of 6.2 eV on Ni. Its volume there is 0.1% smaller. That gives a mean electronic permittivity of 3.36 and a static one of 8.86, with the lowest vibration at 110 cm⁻¹. That relaxation, and any run in PBEsol with phonons or Berry phases, count in this record's times, but not in its values."]}, "run_times": {"this_property": ["r²SCAN+U finite-difference Γ-point phonons with their ground state (40 atoms, 24 k-points, spin-polarised): 3.8 min on one H100 GPU.", "r²SCAN+U single point with Berry-phase polarisation, 13 runs (40 atoms, 45 k-points, spin-polarised): 2.0 to 5.3 min each on 16 vCPUs, summing to 45 min.", "r²SCAN+U single point with Berry-phase polarisation, 18 runs (40 atoms, 45 k-points, spin-polarised): 24 to 26 s each on one H100 GPU, summing to 7.4 min.", "HSE06 single point (40 atoms, 6 k-points, spin-polarised): 17 s on 16 vCPUs (AMD EPYC).", "HSE06 DFPT permittivity and Born charges with their ground state (40 atoms, 6 k-points, spin-polarised): 8.4 min on 32 vCPUs (AMD EPYC).", "PBEsol+U single point, 2 runs (40 atoms, spin-polarised): 25 s (24 k-points) and 4.5 min (84 k-points) on 4 vCPUs.", "PBEsol+U relaxation (40 atoms, 24 k-points, spin-polarised, 6 steps): 31 s on 4 vCPUs (AMD EPYC 9R45).", "PBEsol+U single point with band energies, 3 runs (40 atoms, 84 k-points, spin-polarised): from 43 s (bands at 10 k-points) to 95 s (bands at 68 k-points) on 4 vCPUs (AMD EPYC 9R45), summing to 3.4 min.", "PBEsol+U DFPT Γ-point phonons, permittivity and Born charges with their ground state (40 atoms, 24 k-points, 48-point k-mesh for the field's response in a reduced basis, spin-polarised): 5.2 min on one H100 GPU.", "Together these used 17 vCPU-hours and 16 min of an H100."]}}